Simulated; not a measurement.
{"series": "Hf on As's site in different crystals", "what_changes": "the host, in order of its band gap", "about": "These values are gathered from the members' own records, and the series may have further members that aren't given here. A pair of members is compared in the methods that have both. The methods disagree on it if two put it in opposite orders, each by more than any stated margin, and it's otherwise too close to tell if one is within that margin. Signs are counted likewise. A percentage is null where the mean size is within the margin. Agreement between methods doesn't show that they're right.", "quantities": [{"quantity": "the donor level, at which it stops being positive, in eV below the conduction-band bottom", "methods_and_checks": ["Each member is one guest atom in a supercell at one k-point, corrected for the cell's size, and usually by a larger cell in r²SCAN, which in narrow gaps has four. With VASP its structures were searched for in PBEsol and relaxed in r²SCAN, with rVV10 where that is named. The hybrids HSE06 and DD-RSH-CAM, in our DFT code, start mainly from those and from each other's, and r²SCAN's levels are set against HSE06's band edges, so the three aren't independent. Spin–orbit coupling is left out. Where an element has several sites, members may be on different ones. A value that isn't settled is left out, and the members' own records have further doubts. On 104 measured levels r²SCAN was 14% of the gap off on average, which passed our mark. It missed on 3d metals on a site and in Ge. On 105 measured levels HSE06 was 13% of the gap off on average, which passed our mark. It missed on 3d metals on a site, on interstitials and in Ge. On 98 measured levels DD-RSH-CAM was 16% of the gap off on average, which passed our mark. It missed on 3d metals on a site, on interstitials, in Ge, on single acceptors, on interstitial hydrogen and on 3d metals. The tests of the method as it's run here weren't blind: the calculation, and our rules for which values count, were refined after results on those cases had been seen, though nothing was fitted to them. In earlier blind tests against measurement, all three passed our mark on hydrogen and missed it on single donors, and r²SCAN passed it on 3d metals and missed it on single acceptors. A level in the gap is never negative, so the tally of signs says nothing here."], "members": [{"member": "As2Te3 (C2/m)", "note": "A hydrogen-like model gives it in each method.", "r²SCAN+rVV10": 0.0, "HSE06": 0.0, "DD-RSH-CAM": 0.0}, {"member": "As2Se3 (C2/m)", "note": "It is (+1/−1) in each method.", "r²SCAN+rVV10": 0.26, "HSE06": 0.2, "DD-RSH-CAM": 0.15}, {"member": "As2Se3 (P2_1/c)", "r²SCAN+rVV10": 0.73, "HSE06": 0.63, "DD-RSH-CAM": 0.68}], "agreement": {"margin": 0.05, "all methods": {"on_each_member's_sign": {"agree": 2, "disagree": 0, "too_close_to_tell": 1}, "on_each_pair's_order": {"agree": 3, "disagree": 0}}, "HSE06 against r²SCAN+rVV10": {"on_each_member's_sign": {"agree": 2, "disagree": 0, "too_close_to_tell": 1}, "on_each_pair's_order": {"agree": 3, "disagree": 0}, "mean_difference": -0.0533, "mean_absolute_difference_as_percent_of_the_mean_size": 16.2, "mean_absolute_difference_in_changes_between_members_as_percent_of_their_mean_size": 13.7}, "DD-RSH-CAM against r²SCAN+rVV10": {"on_each_member's_sign": {"agree": 2, "disagree": 0, "too_close_to_tell": 1}, "on_each_pair's_order": {"agree": 3, "disagree": 0}, "mean_difference": -0.0533, "mean_absolute_difference_as_percent_of_the_mean_size": 16.2, "mean_absolute_difference_in_changes_between_members_as_percent_of_their_mean_size": 15.1}}}, {"quantity": "the acceptor level, at which it turns negative, in eV above the valence-band top", "methods_and_checks": ["Each member is one guest atom in a supercell at one k-point, corrected for the cell's size, and usually by a larger cell in r²SCAN, which in narrow gaps has four. With VASP its structures were searched for in PBEsol and relaxed in r²SCAN, with rVV10 where that is named. The hybrids HSE06 and DD-RSH-CAM, in our DFT code, start mainly from those and from each other's, and r²SCAN's levels are set against HSE06's band edges, so the three aren't independent. Spin–orbit coupling is left out. Where an element has several sites, members may be on different ones. A value that isn't settled is left out, and the members' own records have further doubts. On 104 measured levels r²SCAN was 14% of the gap off on average, which passed our mark. It missed on 3d metals on a site and in Ge. On 105 measured levels HSE06 was 13% of the gap off on average, which passed our mark. It missed on 3d metals on a site, on interstitials and in Ge. On 98 measured levels DD-RSH-CAM was 16% of the gap off on average, which passed our mark. It missed on 3d metals on a site, on interstitials, in Ge, on single acceptors, on interstitial hydrogen and on 3d metals. The tests of the method as it's run here weren't blind: the calculation, and our rules for which values count, were refined after results on those cases had been seen, though nothing was fitted to them. In earlier blind tests against measurement, all three passed our mark on hydrogen and missed it on single donors, and r²SCAN passed it on 3d metals and missed it on single acceptors. A level in the gap is never negative, so the tally of signs says nothing here."], "members": [{"member": "As2Te3 (C2/m)", "note": "None was found in each method."}, {"member": "As2Se3 (C2/m)", "note": "It is (+1/−1) in each method.", "r²SCAN+rVV10": 0.8, "HSE06": 0.82, "DD-RSH-CAM": 0.79}, {"member": "As2Se3 (P2_1/c)", "note": "It isn't settled in r²SCAN+rVV10.", "HSE06": 1.62, "DD-RSH-CAM": 1.68}], "agreement": {"margin": 0.05, "all methods": {"on_each_member's_sign": {"agree": 2, "disagree": 0}, "on_each_pair's_order": {"agree": 1, "disagree": 0}}, "DD-RSH-CAM against HSE06": {"on_each_member's_sign": {"agree": 2, "disagree": 0}, "on_each_pair's_order": {"agree": 1, "disagree": 0}, "mean_difference": 0.015, "mean_absolute_difference_as_percent_of_the_mean_size": 3.7, "mean_absolute_difference_in_changes_between_members_as_percent_of_their_mean_size": 11.2}}}, {"quantity": "formation energy from the elements at 0 K, with the Fermi level in mid-gap, in eV", "methods_and_checks": ["The guest comes from its element at 0 K, and any atom that it replaces returns to its own, so no compound limits their chemical potentials. The Fermi level is in the middle of HSE06's gap, and each method has its own lowest charge there. The elements have r²SCAN's structures and magnetic orders in each method, but for weak moments and moves worth under 0.05 eV, and any change that r²SCAN found in a larger supercell is added in each. Unless it's noted otherwise, the r²SCAN and rev-vdW-DF2 values are VASP's, shifted by our DFT code's difference from it on single points in r²SCAN. The HSE06 value comes from the same code and supercells as its levels, with no dispersion forces. The rev-vdW-DF2 value comes from single points in VASP on r²SCAN's structures and spins, at each charge within 0.5 eV of the lowest in r²SCAN. HSE06's and rev-vdW-DF2's formation energies haven't been checked against measurements."], "members": [{"member": "As2Te3 (C2/m)", "note": "HSE06's value rests on elemental Hf, and a hybrid is poorly suited to a metal with partly filled d bands.", "r²SCAN+rVV10": -2.49, "HSE06": -2.71, "rev-vdW-DF2": -1.99}, {"member": "As2Se3 (C2/m)", "note": "HSE06's value rests on elemental Hf, and a hybrid is poorly suited to a metal with partly filled d bands.", "r²SCAN+rVV10": -3.85, "HSE06": -4.05, "rev-vdW-DF2": -3.26}, {"member": "As2Se3 (P2_1/c)", "note": "HSE06's value rests on elemental Hf, and a hybrid is poorly suited to a metal with partly filled d bands.", "r²SCAN+rVV10": -2.2, "HSE06": -2.24, "rev-vdW-DF2": -1.97}], "agreement": {"margin": 0.1, "all methods": {"on_each_member's_sign": {"agree": 3, "disagree": 0}, "on_each_pair's_order": {"agree": 2, "disagree": 0, "too_close_to_tell": 1}}, "HSE06 against r²SCAN+rVV10": {"on_each_member's_sign": {"agree": 3, "disagree": 0}, "on_each_pair's_order": {"agree": 3, "disagree": 0}, "mean_difference": -0.153, "mean_absolute_difference_as_percent_of_the_mean_size": 5.4, "mean_absolute_difference_in_changes_between_members_as_percent_of_their_mean_size": 10.9}, "rev-vdW-DF2 against r²SCAN+rVV10": {"on_each_member's_sign": {"agree": 3, "disagree": 0}, "on_each_pair's_order": {"agree": 2, "disagree": 0, "too_close_to_tell": 1}, "mean_difference": 0.44, "mean_absolute_difference_as_percent_of_the_mean_size": 15.5, "mean_absolute_difference_in_changes_between_members_as_percent_of_their_mean_size": 21.8}}}]}